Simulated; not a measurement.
{"material": "TaPt₂ on 6H-SiC(000-1)", "family": "contacts to silicon carbide", "design": {"semiconductor": "6H-SiC", "face": "(000-1)", "contact": "TaPt2"}, "name": "TaPt₂ on 6H-SiC(000-1)", "semiconductor": "6H-SiC", "semiconductor_face": "(000-1)", "contact": "TaPt2", "contact_structure": "relaxed from COD 1523693", "contact_space_group": "Cmcm", "spin": "none, so any magnetic order is left out", "terminating_element": null, "segregated_element": null, "method": "Periodic cells of alternating semiconductor and contact, each with two interfaces and its own orientation of the contact, which takes the strain. The learned potential PET-MAD chose each cell's endings and arrangement. Our DFT code then relaxed all but the semiconductor's middle in r²SCAN (PAW, 480 eV). A barrier joins r²SCAN's Fermi level to the bulk's HSE06 band edges through the electrostatic potential in that middle, with spin–orbit coupling in the valence edge. It is the named face's, and the interface energy is the mean of that face's and the opposite one's. The interface energy is against the bulk semiconductor and the strained contact, whose strain energy is the learned potential's, at the chemical potentials given, which are in the middle of any range that is left free, and against the pure element for any added atoms. That with no reservoir has each cell at the potentials that favour it least, of those that the two crystals allow. A relaxation has settled once its forces are under 0.12 eV/Å and the next step promises under 0.03 eV, or once they are under 0.35 eV/Å and two steps have gained under 0.03 eV.", "check_against_measurements": {"summary": "This method failed its comparison with measurements on such contacts. Against 8 published barriers of cleanly laid or reacted contacts on bare 6H-SiC, it was 0.39 eV off (root mean square), and 0.18 eV too high on average. Seven more, on oxygen-covered 3C-SiC, were 0.71 eV too low. Over all 15, the difference between two contacts was 0.51 eV off, which is worse than the 0.41 eV of predicting none, and had the right sign in only 12 of 23 pairs that differ by 0.2 eV or more. Most compounds, and interface energies, are unchecked. The calculated gaps are 0.11 to 0.14 eV under the measured ones in Hara's thesis (Kyoto University). So these values are this method's, and aren't known to be a real contact's.", "properties": {}}, "notes": ["on this polar face the barrier is rough, as the potential's slope in the semiconductor's middle is followed in a straight line to the face", "every interface is clean and at 0 K; the search lets the outer 3 to 4 Å of each crystal mix, which for a reactive metal can take up most or all of the contact, as that may be only 11 Å thick", "the search is short and can miss the lowest arrangement, and the barriers have no image lowering or band bending", "the k-mesh is shifted to leave out the zone's centre, so states at a band's very edge aren't sampled; a negative barrier means that the Fermi level lies in the band, and its size is rough", "VASP supplied the band edges' small steps from the k-mesh to the true extrema, and the spin–orbit shift", "the search could add or remove outer atoms, so the element that meets the contact needn't be the one that usually ends this face"], "caution": "Some of these results are doubtful; see the notes after them.", "electron_barrier_eV": 1.44, "hole_barrier_eV": 1.47, "hse06_band_gap_eV": 2.91, "interface_energy_J_per_m2": 1.42, "interface_energy_with_no_reservoir_J_per_m2": 2.07, "values_are": "means over the cells", "cells_without_a_result": 0, "barrier_standard_error_eV": 0.27, "barrier_standard_error_is": "from the 0.27 eV by which such a contact's cells usually scatter", "chemical_potentials_against_the_elements_eV": {"Si": -0.36, "C": -0.36, "Ta": -1.23, "Pt": -0.61}, "cells": [{"contact_face": "(001)", "contact_strains_percent": [-2.3, -3.5], "area_angstrom2": 57.4, "formula": "C63Pt35Si71Ta16", "electron_barrier_eV": 1.44, "hole_barrier_eV": 1.47, "interface_energy_J_per_m2": 1.42, "rough_electron_barrier_at_the_opposite_face_eV": 1.23, "k_mesh": [4, 4, 1], "largest_force_eV_per_angstrom": 0.105, "relaxation_settled": true, "thickest_mixed_layer_angstrom": 2.3, "contact_atoms": 51, "contact_atoms_over_3.6_angstrom_from_the_semiconductors": 26, "structure_from_the_learned_potential": {"lattice_angstrom": [[6.153, 5.329, 0.0], [-7.692, 2.664, 0.0], [-2.649, 0.02, 39.22]], "species": ["Ta", "Ta", "Ta", "Pt", "Pt", "Pt", "Pt", "Pt", "Pt", "Si", "Ta", "Ta", "Ta", "Pt", "Pt", "Pt", "Pt", "Pt", "Si", "Si", "Si", "Si", "Si", "Si", "Si", "C", "C", "C", "C", "C", "C", "C", "Si", "Si", "Si", "Si", "Si", "Si", "Si", "C", "C", "C", "C", "C", "C", "C", "Si", "Si", "Si", "Si", "Si", "Si", "Si", "C", "C", "C", "C", "C", "C", "C", "Si", "Si", "Si", "Si", "Si", "Si", "Si", "C", "C", "C", "C", "C", "C", "C", "Si", "Si", "Si", "Si", "Si", "Si", "Si", "C", "C", "C", "C", "C", "C", "C", "Si", "Si", "Si", "Si", "Si", "Si", "Si", "C", "C", "C", "C", "C", "C", "C", "Si", "Si", "Si", "Si", "Si", "Si", "Si", "C", "C", "C", "C", "C", "C", "C", "Si", "Si", "Si", "Si", "Si", "Si", "Si", "C", "C", "C", "C", "C", "C", "C", "Si", "Si", "Si", "Si", "Si", "Si", "Si", "C", "C", "C", "C", "C", "C", "C", "Si", "Si", "Si", "Si", "Si", "Pt", "Si", "Pt", "Pt", "Pt", "Pt", "Pt", "Ta", "Si", "Pt", "Pt", "Ta", "Pt", "Ta", "Pt", "Pt", "Pt", "Ta", "Ta", "Ta", "Ta", "Pt", "Pt", "Pt", "Pt", "Pt", "Pt", "Ta", "Ta", "Ta", "Pt", "Pt", "Pt", "Pt", "Pt", "Pt"], "cartesian_positions_angstrom": [[4.053, 4.29, -15.54], [-5.173, 2.505, -15.624], [-0.57, 3.406, -15.228], [-1.061, 6.042, -15.648], [-2.63, 1.628, -14.998], [1.502, 5.195, -15.135], [2.006, 2.472, -15.309], [-3.108, 4.26, -15.643], [-0.064, 0.708, -15.3], [2.73, 3.602, -13.223], [2.218, 6.402, -12.822], [-2.166, 5.292, -13.284], [0.67, 1.655, -12.966], [-0.265, 7.124, -12.884], [4.665, 5.118, -12.791], [0.474, 4.39, -12.62], [-4.416, 3.915, -12.738], [-1.806, 2.739, -12.433], [-0.032, 7.122, -10.51], [4.61, 4.492, -10.462], [1.473, 4.427, -10.407], [-4.596, 4.39, -10.424], [-2.966, 1.841, -10.354], [-1.526, 4.352, -10.414], [-0.035, 1.801, -10.367], [3.065, 3.549, -9.863], [-1.552, 6.194, -9.858], [1.553, 6.25, -9.882], [-6.159, 3.541, -9.783], [-1.519, 0.878, -9.674], [-0.007, 3.548, -9.663], [-3.078, 3.574, -9.67], [3.073, 3.552, -7.918], [-1.54, 6.213, -7.919], [1.545, 6.233, -7.916], [-6.157, 3.547, -7.885], [-0.0, 3.551, -7.817], [-1.533, 0.883, -7.825], [-3.074, 3.563, -7.821], [0.005, 5.346, -7.27], [-1.53, 7.98, -7.25], [1.551, 2.658, -7.251], [-3.078, 5.349, -7.257], [3.061, 5.324, -7.268], [-4.618, 2.662, -7.251], [-1.54, 2.664, -7.209], [-4.618, 2.662, -5.352], [-3.076, 5.34, -5.356], [-1.538, 2.665, -5.333], [0.003, 5.339, -5.361], [0.005, -0.007, -5.353], [1.548, 2.662, -5.353], [3.069, 5.326, -5.36], [-6.153, 3.552, -4.72], [3.078, 3.555, -4.72], [-3.081, 3.559, -4.721], [-1.536, 6.215, -4.719], [-1.54, 0.881, -4.723], [0.007, 3.558, -4.724], [1.539, 6.218, -4.72], [-6.153, 3.553, -2.831], [3.077, 3.553, -2.831], [-3.077, 3.553, -2.831], [-1.538, 6.217, -2.831], [-1.538, 0.888, -2.831], [0.0, 3.553, -2.831], [1.538, 6.217, -2.831], [0.0, 1.776, -2.204], [1.538, 4.441, -2.204], [-4.615, 4.441, -2.204], [4.615, 4.441, -2.204], [-3.077, 1.776, -2.204], [-1.538, 4.441, -2.204], [0.0, 7.105, -2.204], [0.0, 1.776, -0.317], [1.538, 4.441, -0.317], [-4.615, 4.441, -0.317], [4.615, 4.441, -0.317], [-3.077, 1.776, -0.317], [-1.538, 4.441, -0.317], [0.0, 7.105, -0.317], [-4.615, 2.664, 0.307], [-3.077, 5.329, 0.307], [-1.538, 2.664, 0.307], [0.0, 5.329, 0.307], [0.0, 0.0, 0.307], [1.538, 2.664, 0.307], [3.077, 5.329, 0.307], [-4.615, 2.664, 2.2], [-3.077, 5.329, 2.2], [-1.538, 2.664, 2.2], [0.0, 5.329, 2.2], [0.0, 0.0, 2.2], [1.538, 2.664, 2.2], [3.077, 5.329, 2.2], [0.0, 1.776, 2.831], [1.538, 4.441, 2.831], [-4.615, 4.441, 2.831], [4.615, 4.441, 2.831], [-3.077, 1.776, 2.831], [-1.538, 4.441, 2.831], [0.0, 7.105, 2.831], [-0.0, 1.776, 4.716], [1.54, 4.437, 4.719], [-4.614, 4.438, 4.721], [4.615, 4.439, 4.722], [-3.076, 1.775, 4.719], [-1.536, 4.441, 4.72], [-0.0, 7.103, 4.72], [-6.159, 3.553, 5.344], [3.076, 3.548, 5.352], [-3.072, 3.552, 5.348], [-1.539, 6.216, 5.353], [-1.535, 0.89, 5.349], [0.002, 3.549, 5.347], [1.539, 6.212, 5.341], [-1.536, 0.89, 7.237], [-6.162, 3.554, 7.231], [-3.075, 3.556, 7.236], [1.537, 6.208, 7.228], [0.005, 3.547, 7.236], [3.077, 3.549, 7.245], [-1.541, 6.209, 7.245], [-4.622, 2.667, 7.814], [3.09, 5.329, 7.848], [-1.53, 2.669, 7.88], [-0.006, -0.004, 7.876], [-0.005, 5.312, 7.855], [1.537, 2.657, 7.889], [-3.081, 5.328, 7.88], [-4.635, 2.631, 9.686], [3.072, 5.35, 9.745], [-1.518, 2.692, 9.78], [-1.546, 7.979, 9.773], [1.545, 2.649, 9.799], [0.025, 5.31, 9.757], [-3.088, 5.332, 9.786], [1.543, 6.215, 10.265], [-3.119, 3.538, 10.332], [-1.536, 0.918, 10.42], [-6.146, 3.514, 10.401], [3.081, 3.58, 10.389], [-1.531, 6.178, 10.38], [0.023, 3.552, 10.48], [-3.277, 3.275, 12.173], [-1.678, 1.323, 12.271], [-6.275, 2.992, 12.228], [2.852, 3.78, 12.271], [-1.313, 6.305, 12.268], [1.53, 6.313, 12.388], [0.497, 3.602, 12.387], [-3.125, 5.324, 13.464], [0.182, 1.648, 13.752], [3.845, 5.29, 14.0], [-0.432, 4.984, 14.093], [-4.819, 3.19, 14.097], [-2.127, 2.909, 14.48], [1.725, 6.084, 14.78], [0.511, 3.151, 16.17], [-2.394, 6.517, 15.917], [-4.559, 4.882, 16.163], [-3.999, 2.24, 16.673], [-1.374, 1.192, 16.521], [2.686, 4.774, 16.575], [-6.597, 3.062, 16.209], [-1.992, 4.02, 16.893], [0.043, 5.787, 16.846], [1.55, 4.109, 18.948], [-3.091, 3.257, 19.174], [-1.528, 7.695, 18.703], [-1.021, 5.059, 19.288], [-5.584, 4.135, 18.553], [3.6, 5.932, 18.939], [1.011, 6.806, 19.235], [-3.558, 5.892, 18.531], [-0.514, 2.369, 18.869], [-0.107, 6.038, 21.592], [-4.694, 5.118, 21.158], [-1.633, 1.567, 21.367], [0.417, 3.348, 21.376], [-4.207, 2.489, 21.717], [-2.635, 6.909, 21.063], [2.455, 5.125, 21.349], [-2.185, 4.239, 21.683], [-6.76, 3.328, 21.04]]}, "structure_relaxed_in_r2scan": {"lattice_angstrom": [[6.153, 5.329, 0.0], [-7.692, 2.664, 0.0], [-2.467, -0.237, 39.205]], "species": ["Ta", "Ta", "Ta", "Pt", "Pt", "Pt", "Pt", "Pt", "Pt", "Si", "Ta", "Ta", "Ta", "Pt", "Pt", "Pt", "Pt", "Pt", "Si", "Si", "Si", "Si", "Si", "Si", "Si", "C", "C", "C", "C", "C", "C", "C", "Si", "Si", "Si", "Si", "Si", "Si", "Si", "C", "C", "C", "C", "C", "C", "C", "Si", "Si", "Si", "Si", "Si", "Si", "Si", "C", "C", "C", "C", "C", "C", "C", "Si", "Si", "Si", "Si", "Si", "Si", "Si", "C", "C", "C", "C", "C", "C", "C", "Si", "Si", "Si", "Si", "Si", "Si", "Si", "C", "C", "C", "C", "C", "C", "C", "Si", "Si", "Si", "Si", "Si", "Si", "Si", "C", "C", "C", "C", "C", "C", "C", "Si", "Si", "Si", "Si", "Si", "Si", "Si", "C", "C", "C", "C", "C", "C", "C", "Si", "Si", "Si", "Si", "Si", "Si", "Si", "C", "C", "C", "C", "C", "C", "C", "Si", "Si", "Si", "Si", "Si", "Si", "Si", "C", "C", "C", "C", "C", "C", "C", "Si", "Si", "Si", "Si", "Si", "Pt", "Si", "Pt", "Pt", "Pt", "Pt", "Pt", "Ta", "Si", "Pt", "Pt", "Ta", "Pt", "Ta", "Pt", "Pt", "Pt", "Ta", "Ta", "Ta", "Ta", "Pt", "Pt", "Pt", "Pt", "Pt", "Pt", "Ta", "Ta", "Ta", "Pt", "Pt", "Pt", "Pt", "Pt", "Pt"], "cartesian_positions_angstrom": [[3.985, 4.428, -15.514], [-5.252, 2.66, -15.664], [-0.635, 3.508, -15.365], [-1.123, 6.196, -15.62], [-2.728, 1.804, -15.106], [1.436, 5.302, -15.252], [1.924, 2.589, -15.328], [-3.175, 4.422, -15.568], [-0.169, 0.843, -15.148], [2.813, 3.553, -13.228], [2.331, 6.362, -12.955], [-2.073, 5.303, -13.251], [0.766, 1.676, -12.936], [-0.161, 7.119, -12.903], [4.765, 5.118, -12.769], [0.586, 4.388, -12.67], [-4.334, 3.882, -12.739], [-1.744, 2.734, -12.361], [-0.023, 7.099, -10.518], [4.611, 4.488, -10.443], [1.462, 4.41, -10.412], [-4.589, 4.382, -10.416], [-2.978, 1.825, -10.357], [-1.541, 4.328, -10.396], [-0.055, 1.808, -10.38], [3.061, 3.539, -9.854], [-1.551, 6.178, -9.855], [1.554, 6.227, -9.872], [-6.162, 3.532, -9.806], [-1.525, 0.874, -9.669], [-0.011, 3.544, -9.654], [-3.088, 3.554, -9.659], [3.07, 3.544, -7.917], [-1.543, 6.197, -7.914], [1.547, 6.223, -7.911], [-6.16, 3.541, -7.894], [-0.004, 3.546, -7.817], [-1.534, 0.878, -7.825], [-3.082, 3.552, -7.815], [0.006, 5.338, -7.261], [-1.531, 7.97, -7.253], [1.547, 2.65, -7.25], [-3.082, 5.338, -7.25], [3.064, 5.316, -7.259], [-4.625, 2.653, -7.246], [-1.543, 2.657, -7.202], [-4.621, 2.656, -5.35], [-3.078, 5.335, -5.354], [-1.54, 2.66, -5.331], [0.002, 5.335, -5.357], [0.005, -0.012, -5.355], [1.545, 2.656, -5.354], [3.068, 5.32, -5.357], [-6.155, 3.547, -4.718], [3.076, 3.55, -4.718], [-3.082, 3.554, -4.719], [-1.537, 6.212, -4.718], [-1.539, 0.877, -4.722], [0.005, 3.553, -4.722], [1.538, 6.214, -4.718], [-6.153, 3.553, -2.831], [3.077, 3.553, -2.831], [-3.077, 3.553, -2.831], [-1.538, 6.217, -2.831], [-1.538, 0.888, -2.831], [0.0, 3.553, -2.831], [1.538, 6.217, -2.831], [0.0, 1.776, -2.204], [1.538, 4.441, -2.204], [-4.615, 4.441, -2.204], [4.615, 4.441, -2.204], [-3.077, 1.776, -2.204], [-1.538, 4.441, -2.204], [0.0, 7.105, -2.204], [0.0, 1.776, -0.317], [1.538, 4.441, -0.317], [-4.615, 4.441, -0.317], [4.615, 4.441, -0.317], [-3.077, 1.776, -0.317], [-1.538, 4.441, -0.317], [0.0, 7.105, -0.317], [-4.615, 2.664, 0.307], [-3.077, 5.329, 0.307], [-1.538, 2.664, 0.307], [0.0, 5.329, 0.307], [0.0, 0.0, 0.307], [1.538, 2.664, 0.307], [3.077, 5.329, 0.307], [-4.615, 2.664, 2.2], [-3.077, 5.329, 2.2], [-1.538, 2.664, 2.2], [0.0, 5.329, 2.2], [0.0, 0.0, 2.2], [1.538, 2.664, 2.2], [3.077, 5.329, 2.2], [0.0, 1.776, 2.831], [1.538, 4.441, 2.831], [-4.615, 4.441, 2.831], [4.615, 4.441, 2.831], [-3.077, 1.776, 2.831], [-1.538, 4.441, 2.831], [0.0, 7.105, 2.831], [-0.003, 1.776, 4.716], [1.536, 4.44, 4.72], [-4.618, 4.441, 4.722], [4.611, 4.441, 4.722], [-3.079, 1.777, 4.72], [-1.539, 4.441, 4.72], [-0.004, 7.105, 4.722], [-6.16, 3.554, 5.346], [3.072, 3.551, 5.353], [-3.077, 3.554, 5.348], [-1.544, 6.218, 5.348], [-1.54, 0.891, 5.347], [-0.001, 3.548, 5.345], [1.536, 6.215, 5.344], [-1.542, 0.891, 7.236], [-6.164, 3.555, 7.234], [-3.083, 3.558, 7.237], [1.533, 6.213, 7.233], [-0.001, 3.55, 7.233], [3.072, 3.553, 7.247], [-1.549, 6.211, 7.239], [-4.626, 2.669, 7.834], [3.084, 5.334, 7.861], [-1.538, 2.672, 7.873], [-0.012, -0.002, 7.866], [-0.011, 5.317, 7.843], [1.532, 2.661, 7.882], [-3.088, 5.328, 7.877], [-4.644, 2.639, 9.715], [3.065, 5.356, 9.761], [-1.527, 2.69, 9.769], [-1.552, 7.981, 9.76], [1.534, 2.657, 9.79], [0.01, 5.318, 9.738], [-3.091, 5.339, 9.782], [1.529, 6.219, 10.284], [-3.12, 3.542, 10.352], [-1.537, 0.926, 10.427], [-6.161, 3.522, 10.394], [3.077, 3.583, 10.394], [-1.538, 6.185, 10.367], [0.009, 3.559, 10.452], [-3.198, 3.39, 12.187], [-1.574, 1.296, 12.278], [-6.344, 3.06, 12.22], [2.89, 3.749, 12.27], [-1.273, 6.309, 12.246], [1.255, 6.072, 12.389], [0.491, 3.668, 12.336], [-3.062, 5.363, 13.481], [0.255, 1.782, 13.764], [3.841, 5.253, 13.951], [-0.473, 4.933, 14.23], [-4.797, 3.196, 13.974], [-2.154, 2.803, 14.437], [1.8, 6.156, 14.71], [0.547, 3.17, 16.28], [-2.406, 6.613, 15.931], [-4.556, 4.926, 16.112], [-4.026, 2.315, 16.605], [-1.346, 1.215, 16.522], [2.689, 4.845, 16.579], [-6.579, 3.109, 16.152], [-2.01, 4.094, 16.751], [0.063, 5.828, 16.746], [1.535, 4.134, 18.905], [-3.072, 3.263, 19.012], [-1.558, 7.719, 18.616], [-1.009, 5.085, 19.146], [-5.615, 4.18, 18.532], [3.582, 5.947, 19.015], [1.008, 6.836, 19.09], [-3.582, 5.926, 18.565], [-0.524, 2.373, 18.924], [-0.034, 5.98, 21.458], [-4.644, 5.076, 21.109], [-1.578, 1.522, 21.316], [0.483, 3.291, 21.424], [-4.146, 2.427, 21.57], [-2.574, 6.884, 21.102], [2.528, 5.055, 21.449], [-2.141, 4.202, 21.537], [-6.701, 3.291, 21.052]]}}], "notes_on_the_results": {"notes": ["in its cell the two crystals have mixed, so the interface isn't abrupt: the barrier there is that of the mixed layer found, and not of the contact's own crystal and face, and the interface energy includes the heat of that reaction, as far as this thin cell and short search let it go", "the search could add or remove atoms at the chemical potentials given, as if from a reservoir, and the interface energy includes what that gained; had the two crystals been their only source, with pure elements left over, the same cells would give 2.07 J/m², or less if those elements reacted in turn"]}, "run_times": ["structure search with the learned potential PET-MAD, 2 runs (185 to 231 atoms): 893 to 1,066 s each on 16 vCPUs (AMD EPYC).", "r²SCAN relaxation in our DFT code (185 atoms): 678 s on 16 vCPUs (Intel Xeon).", "r²SCAN single point in our DFT code (185 atoms): 1,427 s on 16 vCPUs (Intel Xeon)."]}